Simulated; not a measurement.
{"formula": "LaAsO3", "space_group": "R-3m", "property": "relaxed structure and formation energy", "method": {"name": "r²SCAN+rVV10", "program": "dft", "known_error": "On layered crystals in our tests, it missed measured formation enthalpies by 0.08 eV per atom and volumes by 1.9% on average. Its competing phases and elements may have used any of our builds. Put on one zero, their energies agreed within 0.13 meV per atom in nine of ten, but about one magnetic run in fifty ended in another state."}, "notes": ["The hull is built from a list of measured and predicted phases of these elements, in the same method. Most of those were relaxed by a learned potential and then loosely by DFT, which in a few left the potential's cell as it was.", "The formation energy is relative to double hcp La, grey As and O₂ molecules.", "The gap in r²SCAN+rVV10 is typically 20 to 30% too narrow, by our tests."], "structure": {"cell": {"a": 6.353, "c": 16.141}, "sites": [["La", "6c", 0, 0, 0.1259], ["As", "6c", 0, 0, 0.3156], ["O", "18h", 0.1363, 0.8637, 0.7446]], "relaxed_in": "r²SCAN+rVV10", "before_relaxation": {"source": "a calculated one from the Alexandria database", "space_group": "R-3m", "cell": {"a": 6.404, "c": 18.908}, "sites": [["La", "6c", 0, 0, 0.1311], ["As", "6c", 0, 0, 0.2944], ["O", "18h", 0.1379, 0.8621, 0.7573]]}}, "values": {"formation_energy_eV_per_atom": -2.519, "energy_above_hull_meV_per_atom": 205, "cohesive_energy_eV_per_atom": 5.69, "band_gap_eV": 4.14, "gap_is_direct": false, "least_direct_gap_eV": 4.42, "density_g_per_cm3": 4.62, "volume_Å3_per_atom": 18.81, "magnetic_order": "none", "dimensions_of_bonding": 2, "is_polar": false, "nearest_neighbours_Å": {"As–O": 1.79, "La–O": 2.3}, "neighbours": {"La": "6 O (3 at 2.30 and 3 at 2.57 Å)", "As": "3 O at 1.79 Å [AsO₃ trigonal pyramid]", "O": "1 As at 1.79 Å and 2 La at 2.30 and 2.57 Å"}, "shortest_distances_of_other_pairs_Å": {"La–La": 3.9}, "lowest_mixture_of_other_formulas": [{"formula": "LaAsO4", "space_group": "P2_1/c", "share_of_atoms": 0.48, "formation_energy_eV_per_atom": -2.662, "structure_is_from": "the Materials Project"}, {"formula": "La3O3(AsO4)", "space_group": "C2/m", "share_of_atoms": 0.44, "formation_energy_eV_per_atom": -3.168, "structure_is_by_analogy": true}, {"formula": "As", "share_of_atoms": 0.08}], "energy_above_that_mixture_meV_per_atom": 152}, "notes_on_the_results": {"notes": ["DFT reaches this structure both by itself and after a learned potential has taken the relaxation's first steps. No distortion of lower symmetry was looked for, except any that an order of spins or orbitals brings, so the crystal may be unstable against one.", "Through its 6 O, La shares a face with 1 As, edges with 3 La, and corners with 3 As. Through its 3 O, As shares a face with 1 La, and corners with 3 La.", "The strongest bonds, judged by their lengths, form layers, and the shortest contact between those is O–O at 3.32 Å.", "The crystal lies 205 meV per atom above another structure of this formula, one from the Materials Project in space group P2_1/m. That structure has a formation energy of −2.724 eV per atom and 14.0 Å³ per atom, and is listed with 10 atoms in its primitive cell. On its own mesh of k-points, that structure's gap is 3.2 eV in r²SCAN+rVV10. The Materials Project or the COD lists a sample in that space group.", "No moments survive from a start with parallel spins.", "The band gap is indirect, from a point near k = (0.24, 0.21, 0.06) to the zone-boundary point k = (0, 0, 1.5). The least direct gap lies at Γ. Here k is in the reciprocal axes of the conventional cell."]}, "run_times": {"relaxation_and_ground_state": ["The learned potential PET-MAD, first guess at the structure, which DFT may not use (10 atoms): 16 s on 4 vCPUs (AMD EPYC).", "r²SCAN+rVV10 single point, 3 runs (10 atoms): from 11 s (6×6×6 k-mesh) to 17 s (50 k-points, spin-polarised) on 4 vCPUs (Intel Xeon), summing to 44 s.", "r²SCAN+rVV10 relaxation, 3 runs (10 atoms): from 8 s (3×3×3 k-mesh, 2 steps) to 21 s (4×4×4 k-mesh, 7 steps) on 4 vCPUs (Intel Xeon), summing to 42 s.", "r²SCAN+rVV10 single point with band energies, 3 runs (10 atoms, 4×4×4 k-mesh): from 11 s (bands at 22 k-points) to 18 s (bands at 28 k-points) on 4 vCPUs (Intel Xeon), summing to 44 s.", "Together these used 9.7 vCPU-minutes."]}}